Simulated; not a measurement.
{"formula": "Fr2Mn3Cl8", "space_group": "C2/m", "property": "altermagnetism and spin splitting", "method": {"name": "r²SCAN+U+rVV10 (U = 1.7 eV on Mn)", "program": "dft", "known_error": "Its classing of a given order agreed with a second analysis for all 137 antiferromagnets in our tests, so it is as sure as the calculated order and structure."}, "notes": ["The values leave out spin–orbit coupling.", "The remaining notes are on the crystal's structure and ground state.", "Nearly all the compounds of Fr from which the hull is built are copies of like elements' compounds, so a missing competing phase is likelier than usual.", "In our tests on five chlorides and bromides, the gap in r²SCAN with a U was up to 1.5 eV too narrow.", "r²SCAN+U+rVV10 can choose the wrong magnetic order, or give one to a crystal that really has none."], "structure": {"cell": {"a": 16.714, "b": 7.603, "c": 6.584, "beta": 106.39}, "sites": [["Fr", "4i", 0.2615, 0, 0.8286], ["Mn", "2a", 0, 0, 0], ["Mn", "4h", 0, 0.2599, 0.5], ["Cl", "4i", 0.0881, 0, 0.3925], ["Cl", "4i", 0.4027, 0, 0.5439], ["Cl", "8j", 0.0838, 0.2322, 0.8813]], "relaxed_in": "r²SCAN+U+rVV10 (U = 1.7 eV on Mn)", "starting_structure": "a guess, made by putting other elements into another crystal's structure, with its cell estimated from like compounds, by learned potentials and a fit to DFT's volumes"}, "values": {"is_altermagnet": false, "largest_spin_moment_within_a_sphere_μB": 4.49}, "ground_state": {"method": "r²SCAN+U+rVV10", "program": "dft", "energy_above_hull_meV_per_atom": 73, "magnetic_order": "antiferromagnetic"}, "notes_on_the_results": {"notes": ["In the calculated order, spins are opposed in all of the Mn2–Mn2 pairs at 3.65 Å and in none of the Mn1–Mn2 pairs at 3.84 Å. An element's sites are numbered as they come in the structure. The real crystal's pattern can be another.", "It isn't an altermagnet, since a translation takes one spin's atoms to the other's, which makes the two spins' bands the same at every k-point. None of the orders that were searched is one."]}}